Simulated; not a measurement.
{"formula": "NaCeNiF6", "space_group": "P-31c", "property": "altermagnetism and spin splitting", "method": {"name": "r²SCAN+U (U = 1 eV on Ce and 2.4 eV on Ni)", "program": "dft", "known_error": "Its classing of a given order agreed with a second analysis for all 137 antiferromagnets in our tests, so it is as sure as the calculated order and structure."}, "notes": ["These values belong to the calculated collinear order, which may well not be the real one, and another order would have others.", "The remaining notes are on the crystal's structure and ground state.", "In our tests on five chlorides and bromides, the gap in r²SCAN with a U was up to 1.5 eV too narrow. We have tested no fluoride, whose gap may be several eV too narrow.", "r²SCAN+U can choose the wrong magnetic order, or give one to a crystal that really has none."], "caution": "The crystal's structure or ground state is in some doubt; see the notes after the results.", "structure": {"cell": {"a": 5.771, "c": 8.874}, "sites": [["Na", "2b", 0, 0, 0], ["Ce", "2c", "1/3", "2/3", 0.25], ["Ni", "2d", "2/3", "1/3", 0.25], ["F", "12i", 0.0405, 0.3691, 0.6289]], "relaxed_in": "r²SCAN+U (U = 1 eV on Ce and 2.4 eV on Ni)", "starting_structure": "a calculated one from the Alexandria database"}, "values": {"is_altermagnet": false, "largest_spin_moment_within_a_sphere_μB": 1.75}, "ground_state": {"method": "r²SCAN+U", "program": "dft", "energy_above_hull_meV_per_atom": 123, "magnetic_order": "antiferromagnetic", "kind_of_order_is_decided_in_this_method": false}, "notes_on_the_results": {"notes": ["In the calculated order, Ni spins are opposed in all of the Ni–Ni pairs at 5.55 Å and in none at 5.77 Å. In the calculated order, Ce spins are opposed in all of the Ce–Ce pairs at 5.55 Å and in none at 5.77 Å. The real crystal's pattern can be another.", "It isn't an altermagnet, since an inversion takes one spin's atoms to the other's, which makes the two spins' bands the same at every k-point. None of the orders that were searched is one.", "The remaining notes are on the crystal's structure and ground state.", "The magnetic order is undecided, since the lowest states are too close to rank with confidence."]}}